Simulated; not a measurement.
{"formula": "Cs3Rb3MnCl8", "space_group": "R-3m", "property": "orbital make-up of the electronic states", "method": {"name": "r²SCAN+U+rVV10 (U = 1.7 eV on Mn), with Löwdin's projections of the states", "program": "our DFT code", "known_error": "In our tests on eleven compounds of Cr to Ni, VASP's U, which acts on other orbitals than our DFT code's, gave the d states 1 to 9 points more of the valence edge, in one made the lowest empty state another band's, and moved the d states' centre up by up to 0.4 eV and the anion's p down by up to 0.6 in the five where those were compared, while another choice of orbitals often changes a share by 10 to 60% of itself."}, "notes": ["Our DFT code projects the states on free atoms' orbitals, made orthogonal by Löwdin's method, and our own script averages over energy, so counts and shares are approximate.", "A shell's centre is the mean energy of the middle 80% of its filled states, over all its element's atoms, and its marks are the means around their 10% and 90% points. Its count includes its share of the bonds, so a formally empty shell has one too.", "Energies are from the valence-band top, and states are counted down to −12 eV, or −17 for Cs 5p, Rb 4p and Cl 3p. A shell may have gaps between its marks, so its centre is a mean and needn't be a level. Weight in a distant band can pull a mark far out, and the centre too.", "The U lowers the filled states of the shell that it acts on and raises the empty ones, so these figures depend on its size.", "The shares of the highest filled and the lowest empty state are means over any states that are degenerate with them. Those within 0.3 eV can differ, since a flatter band nearby can outweigh that state.", "The empty d shell of Cs isn't projected on, so the other atoms' shares take in part of that weight.", "These states are calculated without spin–orbit coupling, which would split Cs 5p and Rb 4p.", "The remaining notes are on the crystal's structure and ground state.", "In our tests on five chlorides and bromides, the gap in r²SCAN with a U was up to 1.5 eV too narrow.", "r²SCAN+U+rVV10 can choose the wrong magnetic order, or give one to a crystal that really has none."], "caution": "Some of these results are doubtful; see the notes after them.", "values": {"filled_shells": {"Cs 5p": {"electrons_per_atom": 6.0, "centre_eV": -6.91, "lower_mark_eV": -7.1, "upper_mark_eV": -6.7}, "Rb 4p": {"electrons_per_atom": 6.0, "centre_eV": -9.25, "lower_mark_eV": -9.3, "upper_mark_eV": -9.2}, "Mn 3d": {"electrons_per_atom": 5.2, "centre_eV": -2.42, "lower_mark_eV": -3.3, "upper_mark_eV": -0.4}, "Cl 3p": {"electrons_per_atom": 5.8, "centre_eV": -1.48, "lower_mark_eV": -2.5, "upper_mark_eV": -1.0}}, "shares_within_0.3_eV_of_the_valence_band_top_percent": {"Cl 3p": 65, "Mn 3d": 33, "the rest": 2}, "shares_within_0.3_eV_of_the_conduction_band_bottom_percent": {"Cl 3p": 2, "the rest": 98}, "shares_of_the_highest_filled_state_percent": {"Cl 3p": 66, "Mn 3d": 33, "the rest": 2}, "shares_of_the_lowest_empty_state_percent": {"Cl 3p": 1, "the rest": 99}, "other_spins_edge_below_the_valence_band_top_eV": 0.85, "other_spins_edge_above_the_conduction_band_bottom_eV": 0.18, "top_and_bottom_have_opposite_spins": false}, "structure": {"cell": {"a": 9.168, "c": 23.548}, "sites": [["Cs", "9d", 0.5, 0, 0.5], ["Rb", "9e", 0.5, 0, 0], ["Mn", "3a", 0, 0, 0], ["Cl", "6c", 0, 0, 0.256], ["Cl", "18h", 0.1344, 0.8656, 0.0632]], "relaxed_in": "r²SCAN+U+rVV10 (U = 1.7 eV on Mn)", "starting_structure": "a calculated one from the Alexandria database"}, "ground_state": {"method": "r²SCAN+U+rVV10", "program": "our DFT code", "energy_above_hull_meV_per_atom": 59, "magnetic_order": "ferromagnetic", "kind_of_order_is_decided_in_this_method": false}, "notes_on_the_results": {"notes": ["The highest energy at which Cs 5p holds most of the states is −6.70 eV, and the next band begins 3.40 eV above that. The highest energy at which Rb 4p holds most of the states is −9.10 eV, and the next band begins 1.90 eV above that.", "The rest of the states lies in shells that aren't named, such as most elements' outer s, or in no orbital, as between the atoms. At the conduction-band bottom it is so large that the named shells are a poor description. Most metals' empty p shells aren't projected on, so their neighbours' counts and shares take in part of that weight.", "The remaining notes are on the crystal's structure and ground state.", "The magnetic order is undecided, since the lowest states are too close to rank with confidence. The spins lie 9.2 Å or more apart and hardly couple, so they would be paramagnetic at all but the lowest temperatures.", "The gap depends on the order: in r²SCAN+U+rVV10 and on the same k-points, another state, with opposed spins and no net moment, has a gap that is 0.08 eV wider."]}, "run_times": {"this_property": ["Our DFT code, r²SCAN+U+rVV10 single point with density of states (15 atoms, 4×4×4 k-mesh, 8×8×8 k-mesh for the density of states, spin-polarised): 2.0 min on 16 vCPUs (Intel Xeon)."]}}